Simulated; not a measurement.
{"title": "Selective deposition: MoCl₅ [molybdenum pentachloride] on a layer of the inhibitor aniline on aminated monoclinic HfO₂(001), with 3.8 bridging NH₂ and 3.8 bridging OH per nm²", "layer": {"each_molecule_binds_by": "aniline + NH₂* → C₆H₆N* + NH₃", "molecules_in_the_full_cell": 4, "molecules_per_nm2": 3.8, "note": "The layer is taken as given here, whether or not it would form and last at a process's temperature."}, "notation": "A star marks what is bound to the surface, and an inhibitor's group is written as its formula in square brackets.", "series": [{"series": "Selective deposition: MoCl₅ [molybdenum pentachloride] on a layer of aniline on each surface", "what_changes": "the surface"}, {"series": "Selective deposition: each precursor on a layer of aniline on aminated monoclinic HfO₂(001), with 3.8 bridging NH₂ and 3.8 bridging OH per nm²", "what_changes": "the precursor"}, {"series": "Selective deposition: MoCl₅ [molybdenum pentachloride] on a layer of each inhibitor on aminated monoclinic HfO₂(001), with 3.8 bridging NH₂ and 3.8 bridging OH per nm²", "what_changes": "the inhibitor"}], "method": {"slab": "The slab was cut from the bulk crystal, with 4 trilayers, of which the lowest is held. NH₃ was split on it, at places that were sought with the learned potential PET-MAD and ranked in r²SCAN+rVV10. Its back has the same ending, which is held too. Learned potentials proposed the layer's packing. For this record DFT relaxed all but the 40 held atoms of the slab's 168 (Hf₃₂C₂₄H₄₀N₈O₆₄), in a periodic cell of 10.18 by 10.37 Å at 90° (1.06 nm²) that is 35 Å high. Those atoms and that height are the full layer's.", "dft": "Plane-wave PAW DFT, with a cutoff of 540 eV (around which the plane waves fade out), the Γ point alone, Gaussian smearing of 0.01 eV and a dipole correction. Each gas is one molecule in a box, at the same cutoff. Structures were converged on r²SCAN+rVV10's own forces, to 0.05 eV/Å, or at worst 0.1, unless a doubt says otherwise, by our optimiser, in which a learned potential only chooses the next point. Each energy is then a single point with a search for lower electronic states, magnetic ones included. The values in HSE06-D3(BJ), optB88-vdW and rev-vdW-DF2 are such single points on r²SCAN+rVV10's structures, and not those methods' own minima or saddles.", "search": "The structures were proposed by the potential PET-MAD (PET-MAD-S 1.6, learned from r²SCAN without spin), with D3(BJ) added. For binding, the whole precursor was dropped on the layer from up to 32 starts, and the lowest were briefly annealed with the layer. A reaction's own start counts as bound too, unless the potential's way in to it has a hump that would hinder it. A lower start behind such a hump is noted, or listed as a reaction if it binds by over 1.8 eV. Each search's energies count from the lowest, in DFT, of a few forms of the layer alone, among them any lower one that it had itself made. These reactions were searched, unless a note says otherwise: the sort that is fastest on the clean face and up to two others, at the roomiest places that the layer leaves, and the likeliest of a few sorts of attack on the inhibitor. For each, the precursor was lowered into the layer from up to 32 starts, held with its bonds half made, and annealed. The lowest structures were climbed to saddles, or scanned along those bonds. Where the top was low, the precursor was also drawn back out by stages, to look for a higher point on its way in. DFT then converged the best path's top and its products, but didn't follow the path between them. A saddle has a negative curvature in DFT along the reacting bonds, and may have soft unstable motions besides. Where none was reached, the top is a structure that springs held, without the springs' energy, which can lie above or below the true saddle. Where the way in has a top too, the values are for the one whose free energy at 500 K is estimated to be higher, and each rate takes whichever is higher by its own method and temperature. Where DFT's top came out low enough for the way in to matter, that way was searched again, and its hump is given if DFT has it over 0.1 eV above the top. A second learned potential also annealed some of the best structures, and its structure is used where DFT found that clearly lower. A lower pose or path, or another reaction altogether, may exist.", "warnings": "The optimiser's points go through the program's interface for dynamics, which can warn of a trajectory's energy whenever the search jumps to an unrelated structure. A real change of electronic state at a given structure shows against its single point, and is then listed as a doubt.", "states": "All of these are r²SCAN+rVV10's, unless a key names another method. An atom's number is its place in the cell, and a bonded neighbour is any atom within about 1.3 times the sum of the covalent radii, which at a saddle can be a mere contact. Energies count from the surface before the step, with any arriving gas far away. Atoms' moments are Hirshfeld's. A slab's gap and edges are those of the whole thin slab at its k-points, surface states and underside included, so they aren't the material's own. The dipole is the whole cell's, and is positive where its positive end is on top. The room above a site is the mean distance to the inhibitors' nearest heavy atom from points 1.5, 3 and 4.5 Å above it, each counted up to 6 Å. Positions are those of the precursor and the atoms that hold it, with the vacuum along +z.", "rates": "Rates are by transition-state theory, from each named method's energies on r²SCAN+rVV10's structures, with a value for each temperature. The spread is the range of the methods' logarithms. rev-vdW-DF2 and optB88-vdW are close kin, so their agreement shows little. Gases are ideal, with their translation, rigid rotation, symmetry number and spin. Calculated vibrations are r²SCAN+rVV10's harmonic ones, of the whole molecule and of the surface's light atoms that it engages. A small imaginary one counts as real, and any under 50 cm⁻¹ is raised to that. Estimated vibrations come from a rule of ours, which turns a gas's rigid motions into soft vibrations and is fitted to calculated ones, so their prefactors are only typical ones. On 919 calculated states, most of them outside that fit, it misses the free energy's thermal part by 12% on average (about 13-fold in a rate at 280 °C), and by far more with bulky ligands, so it's shifted to match a like calculated state where there is one. Every site is taken to cover 0.2 nm², to match the calculated one, to ignore its neighbours and to trap each molecule that strikes it while it's empty. Desorption follows from that by detailed balance. “At once” marks a constant over kT/h, about 10¹³ s⁻¹, where this theory fails and no spread is given. A reaction's rate is how fast an unreacted site is converted for good, if that were its only reaction. A product can fall back until its by-product leaves, or until a further step uses it up, which is assumed to take a second. Only the time that a site spends unreacted is counted, so a rate can exceed that step's. The rate includes the wait for a molecule, so it can't exceed the collisions, and methods that all reach that limit may still differ on the barrier. Tunnelling, other conformers and a weakly bound molecule's free gliding are left out, so the spread isn't the whole error. These are single steps on an ideal face, and not rates of growth."}, "known_errors": ["A second check judged r²SCAN+rVV10's mean errors by pass marks that we fixed beforehand. Its measurements are mostly of small molecules, and its desorptions mostly of weakly bound ones, near 200 K. The 55 free-energy barriers to desorption from metals were 22% off, mostly too high, which passes, but is no better than guessing one value for all (rev-vdW-DF2 was 30% off, mostly too low, and misses). Without Au and Ag r²SCAN+rVV10's error is 32%, which would miss. The 31 on bare oxides and graphite were 18% off, which passes (rev-vdW-DF2 was 29% off, and misses). The 20 prefactors of desorption were 1.5 decades off, mostly too high, which only just passes, but is no better than guessing one value for all. The 16 free-energy barriers to a first reaction on metals were 26% off, mostly too low, which misses (rev-vdW-DF2 was 26% off, mostly too low, and misses). The 14 free-energy barriers to a layer's decomposition on metals were 51% off, mostly too high, which misses, and is no better than guessing one value for all (rev-vdW-DF2 was 50% off, and misses). The worst was four times too high, in a perfect layer that left its fragments no free site, and 3 more layers gave no value. The 10 chances that a precursor reacts at a collision were 4.2 decades off, too high in 8, which misses, and is no better than guessing one value for all (rev-vdW-DF2 was 4.0 decades off, too high in 8, and misses). About half of those references are our estimates from the dose that saturates a face, whereas the calculation is for its best site. The 12 chances that H₂ or CH₄ reacts at a collision with a metal were 1.6 decades off, too high in 12, which passes (rev-vdW-DF2 was 1.0 decades off, too high in 10, and passes). The 43 full layers' densities were 27% off, which misses. On metals the outcome was right for 42 of 43 molecules that react on heating, and 18 of 27 that leave whole, which misses. Another 5 of its slowest cases hadn't ended. No rate was checked for a precursor of Mo, Ru or Hf, on a native oxide, or for any precursor on a layer.", "The layer is one packing in a small periodic cell, on an ideal slab, and a missing molecule repeats in every cell. A real layer has a range of gaps, and boundaries and dirt, and can spread aside to make room. A co-reactant can also change it, as by hydrolysing a silane's remaining ligands. So these numbers don't say whether a real film grows. No barrier in a layer has been checked against a measurement.", "Forty cases on layers were searched again, from another seed and with twice the effort. In r²SCAN+rVV10, 76 bound states moved by 0.06 eV on average (5% of the binding), and three were lower by 0.2 to 0.9 eV. 126 reactions' tops moved by 0.15 eV (13% of their mean distance from the gas's level): 12 were lower by 0.2 to 1.3 eV, and 14 higher by 0.2 to 1.0. Both searches share their potentials and their rules for sites, and can miss the same path.", "Outside the rates, energies are electronic ones, extrapolated to no smearing, with no zero-point, thermal or entropy terms and no spin–orbit coupling. They hold for this slab and coverage, and the slab's size wasn't varied for this case.", "These are calculated steps on ideal slabs, and no forecast of whether or where a film grows, even where the methods agree. A rule that we built on such steps called 22 of 50 published cases of selective deposition rightly (44%), where always saying “no selectivity” gets 25.", "The nitrided HfO₂ slab isn't in its lowest form. The values here count from the slab as it was prepared, unless they say otherwise. We didn't test whether a state has taken a lower form."], "on_the_full_layer": {"doubts": ["Some of these results are doubtful; see the notes after them."], "the_layer_alone": {"room_above_the_roomiest_site_Å": 2.3, "gap_eV": {"r²SCAN+rVV10": 2.76, "HSE06-D3(BJ)": 3.55}, "band_edges_from_the_vacuum_eV": {"r²SCAN+rVV10": {"highest_filled": -5.36, "lowest_empty": -2.59}, "HSE06-D3(BJ)": {"highest_filled": -5.75, "lowest_empty": -2.2}}, "dipole_e_Å": -0.5}, "binding": {"value": {"quantity": "adsorption energy of the whole precursor, which is negative where it binds", "eV": {"r²SCAN+rVV10": -0.57, "HSE06-D3(BJ)": -0.64, "optB88-vdW": -0.66, "rev-vdW-DF2": -0.47}, "agreement": "The slab's 4 methods with dispersion agree on the sign, and span 0.19 eV, or 33% of r²SCAN+rVV10's value."}, "held_by": "no bond or hydrogen bond, going by distances", "shortest_distances_Å": {"its Cl to an inhibitor's C": 3.26}, "height_of_its_Mo_above_the_undisturbed_layer's_highest_heavy_atom_Å": 2.5, "bader_charge_of_the_bound_molecule_e": -0.17}, "reactions": [{"sort": "exchange of its Cl with the face's O–H", "equation": "O–H* + MoCl₅ → O–MoCl₄* + HCl"}, {"sort": "an attack at the N that anchors the inhibitor, with a ligand going to the face's Hf", "equation": "[C₆H₆N]* + MoCl₅ → Cl* + [C₆H₆N]MoCl₄"}], "not_searched": ["The layer leaves no site for exchange of its Cl with the face's N–H.", "The clean face's reaction MoCl₅ → MoCl₄* + Cl* wasn't searched here."], "rates": {"celsius": [250, 400, 550], "gas_pressure_Pa": 10, "log10_collisions_with_a_site_per_second": [4.1, 4.1, 4.0], "the_whole_molecule": {"vibrations": "estimated", "entropy_of_adsorption_J_per_mol_K_at_400_C_and_1_bar": -166, "desorption": {"log10_rate_constant_per_second": {"r²SCAN+rVV10": [12.4, "at once", "at once"], "rev-vdW-DF2": ["at once", "at once", "at once"], "optB88-vdW": [11.6, 12.7, "at once"], "HSE06-D3(BJ)": [11.8, 12.9, "at once"]}}, "log10_share_of_sites_taken_if_it_did_not_react": {"r²SCAN+rVV10": [-8.3, -9.3, -9.9], "rev-vdW-DF2": [-9.3, -10.1, -10.5], "optB88-vdW": [-7.4, -8.6, -9.3], "HSE06-D3(BJ)": [-7.6, -8.8, -9.5], "spread": [1.9, 1.5, 1.2]}}, "reactions": [{"equation": "O–H* + MoCl₅ → O–MoCl₄* + HCl"}, {"equation": "[C₆H₆N]* + MoCl₅ → Cl* + [C₆H₆N]MoCl₄, where the inhibitor's group is in square brackets", "vibrations": "estimated", "over_its_transition_state_from_the_bound_molecule": {"log10_prefactor_per_second_at_400_C": 12.4, "arrhenius_activation_energy_eV_at_400_C": {"r²SCAN+rVV10": 1.64, "rev-vdW-DF2": 1.85, "optB88-vdW": 1.72, "HSE06-D3(BJ)": 1.78}, "log10_rate_constant_per_second": {"r²SCAN+rVV10": [-3.4, 0.1, 2.3], "rev-vdW-DF2": [-5.5, -1.5, 1.0], "optB88-vdW": [-4.1, -0.5, 1.9], "HSE06-D3(BJ)": [-4.8, -1.0, 1.5], "spread": [2.1, 1.6, 1.3]}}, "log10_reverse_rate_constant_per_second": {"r²SCAN+rVV10": [3.9, 6.1, 7.4], "rev-vdW-DF2": [3.8, 5.9, 7.3], "optB88-vdW": [4.2, 6.3, 7.6], "HSE06-D3(BJ)": [3.7, 5.9, 7.3], "spread": [0.5, 0.4, 0.3]}, "log10_chance_that_a_colliding_molecule_reacts_before_it_leaves": {"r²SCAN+rVV10": [-15.8, -13.3, -11.6], "rev-vdW-DF2": [-18.9, -15.7, -13.5], "optB88-vdW": [-15.7, -13.2, -11.5], "HSE06-D3(BJ)": [-16.6, -13.9, -12.1], "spread": [3.2, 2.5, 2.0]}, "log10_rate_per_site_per_second_if_it_were_the_only_reaction": {"r²SCAN+rVV10": [-11.7, -9.2, -7.5], "rev-vdW-DF2": [-14.7, -11.6, -9.5], "optB88-vdW": [-11.6, -9.1, -7.5], "HSE06-D3(BJ)": [-12.4, -9.8, -8.0], "spread": [3.1, 2.5, 2.0]}}]}, "notes_on_the_results": {"doubts": ["D3's coefficients for Mo switch near these structures, by a step of about 0.11 eV for each such atom, so HSE06-D3(BJ)'s values are less sure."]}}, "run_times": ["annealing of the layer with the learned potential PET-MAD and D3(BJ), 2 runs (158 to 168 atoms): 445 to 882 s each on 16 vCPUs (AMD EPYC, Intel Xeon).", "search for the precursor's poses on the layer with the learned potential PET-MAD and D3(BJ), 2 runs (164 to 174 atoms): 572 to 1,004 s each on 16 vCPUs (AMD EPYC, Intel Xeon).", "search for the precursor's reaction in the layer with the learned potential PET-MAD and D3(BJ), 5 runs (164 to 174 atoms): 1,897 to 3,657 s each on 16 vCPUs (AMD EPYC, Intel Xeon).", "r²SCAN+rVV10 relaxation of a molecule in the DFT code, with the learned potential PET-MAD choosing the steps, 2 runs (2 to 6 atoms): 15 to 104 s each on 8 vCPUs (AMD EPYC).", "r²SCAN+rVV10 single point of a molecule in the DFT code, with a search for lower electronic states, 2 runs (2 to 6 atoms): 16 to 59 s each on 8 vCPUs (AMD EPYC).", "r²SCAN+rVV10 relaxation, with the learned potential PET-MAD choosing the steps, 27 runs (146 to 174 atoms): 42 to 767 s each on 16 vCPUs (AMD EPYC, Intel Xeon).", "anneals by molecular dynamics, and relaxations with a learned potential, and not DFT, 7 runs (164 to 174 atoms): 149 to 197 s each on one shared H100.", "r²SCAN+rVV10 single point, with a search for lower electronic states, 20 runs (146 to 174 atoms): 136 to 987 s each on 16 vCPUs (AMD EPYC, Intel Xeon).", "r²SCAN+rVV10 search for a saddle in the DFT code, with the learned potential PET-MAD choosing the steps, 7 runs (164 to 174 atoms): 259 to 1,223 s each on 16 vCPUs (AMD EPYC, Intel Xeon).", "r²SCAN+rVV10 relaxation of a molecule in the DFT code, with the learned potential PET-MAD choosing the steps, 3 runs (18 atoms): 63 to 88 s each on 16 vCPUs (AMD EPYC).", "r²SCAN+rVV10 single point of a molecule in the DFT code, with a search for lower electronic states, 3 runs (18 atoms): 33 to 68 s each on 16 vCPUs (AMD EPYC, Intel Xeon).", "rev-vdW-DF2 single point, with a search for lower electronic states, 4 runs (146 to 168 atoms): 57 to 111 s each on 16 vCPUs (AMD EPYC).", "optB88-vdW single point, with a search for lower electronic states, 4 runs (146 to 168 atoms): 60 to 111 s each on 16 vCPUs (AMD EPYC).", "HSE06-D3(BJ) single point, with a search for lower electronic states, 4 runs (146 to 168 atoms): 408 to 1,678 s each on 16 vCPUs (AMD EPYC, Intel Xeon).", "rev-vdW-DF2 single point of a molecule in the DFT code, with a search for lower electronic states, 2 runs (2 to 6 atoms): 15 to 35 s each on 8 vCPUs (AMD EPYC).", "optB88-vdW single point of a molecule in the DFT code, with a search for lower electronic states, 2 runs (2 to 6 atoms): 11 to 36 s each on 8 vCPUs (AMD EPYC).", "HSE06-D3(BJ) single point of a molecule in the DFT code, with a search for lower electronic states (6 atoms): 16 s on one H200.", "HSE06-D3(BJ) single point of a molecule in the DFT code, with a search for lower electronic states (2 atoms): 14 s on 8 vCPUs (AMD EPYC).", "rev-vdW-DF2 single point of a molecule in the DFT code, with a search for lower electronic states (18 atoms): 35 s on 16 vCPUs (AMD EPYC).", "optB88-vdW single point of a molecule in the DFT code, with a search for lower electronic states (18 atoms): 113 s on 16 vCPUs (Intel Xeon).", "HSE06-D3(BJ) single point of a molecule in the DFT code, with a search for lower electronic states (18 atoms): 46 s on 16 vCPUs (AMD EPYC).", "rev-vdW-DF2 single points on 6 structures in the DFT code, with a search for lower electronic states (174 atoms): 637 s on 16 vCPUs (AMD EPYC).", "optB88-vdW single points on 6 structures in the DFT code, with a search for lower electronic states (174 atoms): 1,006 s on 16 vCPUs (Intel Xeon).", "HSE06-D3(BJ) single points on 6 structures in the DFT code, with a search for lower electronic states (174 atoms): 4,086 s on 16 vCPUs (AMD EPYC).", "r²SCAN+rVV10 held relaxation, with the learned potential PET-MAD choosing the steps (164 atoms): 321 s on 16 vCPUs (Intel Xeon).", "rev-vdW-DF2 single points on 10 structures in the DFT code, with a search for lower electronic states (164 atoms): 1,325 s on 16 vCPUs (Intel Xeon).", "optB88-vdW single points on 10 structures in the DFT code, with a search for lower electronic states (164 atoms): 891 s on 16 vCPUs (AMD EPYC).", "HSE06-D3(BJ) single points on 10 structures in the DFT code, with a search for lower electronic states (164 atoms): 5,749 s on 16 vCPUs (AMD EPYC).", "r²SCAN+rVV10 force constants by finite differences in the DFT code, 6 runs (158 to 164 atoms): 212 to 1,646 s each on 16 vCPUs (AMD EPYC, Intel Xeon).", "r²SCAN+rVV10 force constants by finite differences in the DFT code (6 atoms): 446 s on 8 vCPUs (AMD EPYC).", "ωB97M-V single point, with a search for lower electronic states, 2 runs (146 to 156 atoms): 1,411 to 1,438 s each on 16 vCPUs (AMD EPYC).", "search for the precursor's way in between the inhibitors with the learned potential PET-MAD and D3(BJ) (174 atoms): 929 s on 16 vCPUs (AMD EPYC)."]}